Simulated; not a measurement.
{"formula": "MgCO3", "space_group": "R-3c", "property": "Seebeck coefficient against doping and temperature", "of": {"carriers": "electrons"}, "method": {"name": "Boltzmann equation at a constant relaxation time, on HSE06's bands with spin–orbit coupling, as our own script fitted them to its levels and r²SCAN's", "program": "The DFT code and BoltzTraP2 26.3.1"}, "notes": ["BoltzTraP2 interpolated the bands from 232 k-points that symmetry leaves distinct, and misses further points near the edges by about 1 meV.", "Each mass is that of one parabolic band with as many electrons and the same conductivity or Seebeck coefficient.", "The values without an axis are for grains of all orientations side by side.", "While one sign of carrier conducts, the coefficient depends on how the relaxation time changes with energy, and not on its length. The second set of values has scattering in proportion to the density of states, which in doped crystals missed measurements by more, nearly always falling short, and sometimes had the wrong sign.", "The highest power factor is sought among the dopings of 10¹⁷ to 10²¹ per cm³ that give the coefficient the carriers' own sign, and leave the Fermi level within 0.5 eV of the gap.", "Doping only moves the Fermi level in the static crystal's bands, which is crude at 10²¹ per cm³. Phonon drag and polarons are left out, and whether the crystal can be so doped or so heated isn't calculated.", "The remaining notes are on the crystal's structure and ground state.", "The gap in r²SCAN is typically 20 to 30% too narrow, by our tests."], "caution": "Some of these results are doubtful; see the notes after them.", "values": {"net_doping_per_cm3": [1e+18, 1e+19, 1e+20, 1e+21], "seebeck_coefficient_microvolt_per_K": {"300 K": [-567, -370, -183, -55], "600 K": [-658, -460, -266, -102], "900 K": [-712, -514, -318, -139]}, "seebeck_coefficient_with_scattering_by_density_of_states_microvolt_per_K": {"300 K": [-514, -318, -138, -26], "600 K": [-603, -405, -213, -54], "900 K": [-653, -455, -259, -82]}, "seebeck_coefficient_by_axis_microvolt_per_K": {"a": {"300 K": [-568, -371, -184, -55], "600 K": [-660, -462, -268, -104], "900 K": [-716, -518, -322, -144]}, "c": {"300 K": [-565, -368, -179, -56], "600 K": [-652, -454, -260, -94], "900 K": [-702, -504, -307, -126]}}, "conductivity_over_relaxation_time_1e18_per_ohm_m_s": {"300 K": [0.024, 0.24, 2.3, 20], "600 K": [0.022, 0.22, 2.1, 19], "900 K": [0.02, 0.2, 1.9, 17]}, "conductivity_over_relaxation_time_by_axis_1e18_per_ohm_m_s": {"a": {"300 K": [0.025, 0.25, 2.4, 21], "600 K": [0.023, 0.23, 2.3, 20], "900 K": [0.021, 0.21, 2.1, 19]}, "c": {"300 K": [0.022, 0.22, 2.2, 17], "600 K": [0.02, 0.2, 1.9, 16], "900 K": [0.017, 0.17, 1.7, 14]}}, "fermi_level_above_the_conduction_band_bottom_eV": {"300 K": [-0.11, -0.04, 0.03, 0.18], "600 K": [-0.27, -0.15, -0.02, 0.17], "900 K": [-0.46, -0.28, -0.09, 0.14]}, "conductivity_mass_in_electron_masses": {"300 K": [1.2, 1.2, 1.2, 1.4], "600 K": [1.3, 1.3, 1.3, 1.5], "900 K": [1.4, 1.4, 1.5, 1.7]}, "seebeck_mass_in_electron_masses": {"300 K": [1.8, 1.8, 1.8, 1.9], "600 K": [1.8, 1.8, 1.8, 1.8], "900 K": [1.8, 1.8, 1.8, 1.8]}, "highest_power_factor_over_relaxation_time_1e10_W_per_m_K2_s": {"300 K": 8.2, "600 K": 21, "900 K": 33}, "doping_at_that_power_factor_per_cm3": {"300 K": 2e+20, "600 K": 5e+20, "900 K": 8e+20}, "seebeck_coefficient_at_that_power_factor_microvolt_per_K": {"300 K": -141, "600 K": -144, "900 K": -158}, "gap_of_these_bands_eV": 7.16}, "structure": {"cell": {"a": 4.636, "c": 14.949}, "sites": [["Mg", "6b", 0, 0, 0], ["C", "6a", 0, 0, 0.25], ["O", "18e", 0.277, 0, 0.25]], "relaxed_in": "r²SCAN", "starting_structure": "a measured one from the Crystallography Open Database"}, "ground_state": {"method": "r²SCAN", "program": "dft", "energy_above_hull_meV_per_atom": 0, "magnetic_order": "none"}, "notes_on_the_results": {"notes": ["The bands are r²SCAN's, corrected by a fit to HSE06's own levels at 59 k-points. Near the edges the fit misses a point that is left out of it by about 2 meV, on average.", "The bands have a gap of 7.16 eV, against a gap of 5.82 eV in r²SCAN with spin–orbit coupling.", "Within 0.3 eV of their bottom, the conduction bands have minima at a point near k = (0, 0, 1) (2 valleys). Here k is in the reciprocal axes of the conventional cell. Valleys with a barrier of under 15 meV between them count as one.", "The remaining notes are on the crystal's structure and ground state.", "Learned potentials relaxed some other structures of this formula and put them higher, and DFT didn't calculate them, so one may still be lower."], "on_the_method": {"known_error": "In our only tests with gaps over 1 eV in r²SCAN, on three oxides and TiCoSb, whose gaps reach 2.2 eV, it fell short of all 14 measured coefficients, typically by a third."}}, "run_times": {"this_property": ["r²SCAN+SOC single point with band energies, 2 runs (10 atoms, 100 k-points): 8 s (bands at 55 k-points) and 17 s (bands at 200 k-points) on 16 vCPUs (AMD EPYC).", "r²SCAN+SOC single point with band energies, 3 runs (10 atoms, 100 k-points): from 9 s (bands at 7 k-points) to 12 s (bands at 13 k-points) on 4 vCPUs (AMD EPYC), summing to 33 s.", "Gaussian-process model of a hybrid's correction to the bands, 3 runs: 1 to 2 s each on 4 vCPUs (AMD EPYC), summing to 4 s.", "HSE06+SOC single point with band energies, 2 runs (10 atoms, 4×4×4 k-mesh, light settings): 45 s (bands at 26 k-points) and 55 s (bands at 20 k-points) on 16 vCPUs (AMD EPYC).", "BoltzTraP2, band interpolation and Boltzmann transport (10 atoms, 7 bands, 232 irreducible k-points): 6 s on 4 vCPUs (AMD EPYC).", "BoltzTraP2, band interpolation and search for valleys (10 atoms, 7 bands, 232 irreducible k-points): 3 s on 4 vCPUs (AMD EPYC).", "Together these used 36 vCPU-minutes."]}}